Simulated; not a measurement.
{"formula": "CoSnS", "space_group": "P2_1/c", "property": "band gap", "method": {"name": "HSE06, without phonons or spin–orbit coupling, but for the values that name the coupling", "program": "dft", "known_error": "In our tests on eight compounds of Cr, Fe, Co or Ni without moments, HSE06's gap was always wider than the measured one, by 0.5 to 2.3 eV, about as much as it lay above plain r²SCAN's."}, "notes": ["HSE06's band edges were sought on its k-mesh, at points where the ground state's bands lie at or near their edges, and where its own levels pointed to a narrower gap. So a place that symmetry doesn't fix is usually taken from those bands, and is only rough.", "The change that spin–orbit coupling makes to the gap is from HSE06 made self-consistent with it.", "Coordinates of k are in the reciprocal axes of the conventional cell.", "The remaining notes are on the crystal's structure and ground state.", "r²SCAN puts the magnetic metals Cr, Fe and Co too low in energy beside many of their compounds, so this crystal's energy above the hull may be too high."], "structure": {"cell": {"a": 6.027, "b": 5.924, "c": 6.02, "beta": 112.75}, "sites": [["Co", "4e", 0.1923, 0.0201, 0.192], ["Sn", "4e", 0.3534, 0.6351, 0.1282], ["S", "4e", 0.1436, 0.1373, 0.8278]], "relaxed_in": "r²SCAN", "starting_structure": "a guess, made by putting other elements into another crystal's structure, and relaxing or resizing it with learned potentials"}, "values": {"band_gap_eV": 0.41, "gap_type": "indirect", "valence_top_at": "near k = (0.32, 0, 0.23)", "conduction_bottom_at": "zone-boundary point k = (0.5, 0, 0)", "least_direct_gap_eV": 0.73, "least_direct_gap_at": "near k = (0.38, 0, 0.09)", "band_gap_with_spin_orbit_eV": 0.42, "least_direct_gap_with_spin_orbit_eV": 0.73}, "ground_state": {"method": "r²SCAN", "program": "dft", "energy_above_hull_meV_per_atom": 4, "band_gap_eV": 0.21, "band_gap_with_spin_orbit_eV": 0.21, "magnetic_order": "none"}, "notes_on_the_results": {"notes": ["At their nearest, the two edges' k-points lie 0.26 Å⁻¹ apart.", "The remaining notes are on the crystal's structure and ground state.", "An estimate puts this formula's other structure higher. It rests on a stored DFT result in the DFT code's r²SCAN+rVV10, shifted by a fit to the scale of the DFT code's r²SCAN. Only the shift depends on a structure that a learned potential relaxed."]}, "run_times": {"this_property": ["HSE06 single point with band energies, 5 runs (12 atoms): from 20 s (3×3×3 k-mesh, bands at 3 k-points) to 65 s (80 k-points, bands at 10 k-points) on 16 vCPUs (AMD EPYC), summing to 4.2 min.", "HSE06 single point (12 atoms, 80 k-points): 96 s on 16 vCPUs (AMD EPYC).", "HSE06+SOC single point with band energies (12 atoms, 3×3×3 k-mesh, bands at 3 k-points): 2.4 min on 16 vCPUs (AMD EPYC).", "Together these used 2.2 vCPU-hours."]}}